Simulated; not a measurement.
{"formula": "LiCr2N3", "space_group": "Cmcm", "property": "relaxed structure and formation energy", "method": {"name": "r²SCAN", "program": "dft", "known_error": "On magnetic metals in our tests, it missed measured formation enthalpies by 0.08 eV per atom and volumes by 2% on average. Its competing phases and elements may have used any of our builds. Put on one zero, their energies agreed within 0.13 meV per atom in nine of ten, but about one magnetic run in fifty ended in another state."}, "notes": ["A learned potential took the relaxation's first steps, and DFT finished it. No distortion of lower symmetry was looked for, except any that an order of spins or orbitals brings, so the crystal may be unstable against one.", "The hull is built from a list of measured and predicted phases of these elements, in the same method. Most of those were relaxed by a learned potential and then loosely by DFT, which in a few left the potential's cell as it was.", "In our tests the cohesive energies of 22 transition metals missed by 0.4 eV per atom on average, and a compound carries its elements' errors in proportion.", "The states at the Fermi level are averaged over about 0.1 eV.", "A label such as N1 counts that element's sites, in the structure's order.", "The formation energy is relative to bcc Li, antiferromagnetic bcc Cr and N₂ molecules.", "A non-collinear magnetic order, of which none was calculated, may be lower.", "r²SCAN can give a metal moments that are too large, or that the real one lacks, and can choose the wrong order."], "caution": "Some of these results are doubtful; see the notes after them.", "values": {"formation_energy_eV_per_atom": -0.653, "energy_above_hull_meV_per_atom": 117, "cohesive_energy_eV_per_atom": 4.47, "band_gap_eV": 0.0, "states_at_fermi_level_per_eV_per_atom": 0.28, "unenhanced_sommerfeld_coefficient_mJ_per_K2_per_mol_of_atoms": 0.66, "density_g_per_cm3": 4.23, "volume_Å3_per_atom": 10.0, "magnetic_order": "antiferromagnetic", "kind_of_order_is_decided_in_this_method": true, "net_moment_μB_per_formula_unit": 0.0, "dimensions_of_bonding": 3, "is_polar": false, "nearest_neighbours_Å": {"Cr–N": 1.78, "Li–N": 2.05}, "neighbours": {"Li": "5 N (2 at 2.05, 2 at 2.12 and 1 at 2.16 Å) [LiN₅ trigonal bipyramid]", "Cr": "5 N at 1.78 to 2.04 Å, 2 Li at 2.78 Å and 4 Cr (2 at 2.85 and 2 at 2.86 Å) [CrN₅ trigonal bipyramid]", "N1": "2 Cr at 1.78 Å (130° apart) and 3 Li (2 at 2.05 and 1 at 2.16 Å)", "N2": "4 Cr (1 at 1.90, 1 at 1.91 and 2 at 2.04 Å) and 1 Li at 2.12 Å"}, "shortest_distances_of_other_pairs_Å": {"Li–Li": 2.78}, "lowest_mixture_of_other_formulas": [{"formula": "CrN", "space_group": "Fm-3m", "share_of_atoms": 0.611, "formation_energy_eV_per_atom": -0.862, "structure_is_from": "the Materials Project"}, {"formula": "Li6CrN4", "space_group": "P4_2/nmc", "share_of_atoms": 0.306, "formation_energy_eV_per_atom": -0.79, "structure_is_from": "the Materials Project"}, {"formula": "N2", "space_group": "Pa-3", "share_of_atoms": 0.083, "formation_energy_eV_per_atom": -0.016, "structure_is_from": "the Materials Project"}], "energy_above_that_mixture_meV_per_atom": 117}, "structure": {"cell": {"a": 9.94, "b": 5.951, "c": 4.059}, "sites": [["Li", "4c", 0, 0.1595, 0.25], ["Cr", "8g", 0.1617, 0.6696, 0.25], ["N", "4c", 0, 0.7966, 0.25], ["N", "8g", 0.1806, 0.3503, 0.25]], "relaxed_in": "r²SCAN", "before_relaxation": {"source": "a guess, made by putting other elements into another crystal's structure, and relaxing or resizing it with learned potentials", "space_group": "Cmcm", "cell": {"a": 10.071, "b": 5.953, "c": 4.052}, "sites": [["Li", "4c", 0, 0.1585, 0.25], ["Cr", "8g", 0.1608, 0.6728, 0.25], ["N", "4c", 0, 0.8014, 0.25], ["N", "8g", 0.1828, 0.3516, 0.25]]}}, "notes_on_the_results": {"notes": ["Through its 5 N, Li shares edges with 2 Li and 4 Cr, and corners with 2 Li (Li–N–Li 165°) and 6 Cr. Through its 5 N, Cr shares edges with 2 Li and 4 Cr, and corners with 3 Li and 5 Cr (Cr–N–Cr 130 to 167°).", "Another structure of this formula, one from the Materials Project in space group Cmc2_1, lies 2 meV per atom below the crystal, which counts as a tie, and its volume is about 10% larger.", "The relaxed crystal is itself among the listed phases, one built by analogy with a form of LiV₂N₃.", "In its magnetic order, a distortion strains the crystal by up to 0.2% and shifts atoms by up to 0.03 Å, which is averaged out in the structure that is given.", "Its electrons could fill whole bands, but these overlap the next by at least 1.34 eV.", "Without a U, r²SCAN may turn an insulating nitride with moments into a metal: in our tests HSE06 opened a gap of over 0.3 eV in 12 of 40 such metals."]}, "run_times": {"relaxation_and_ground_state": ["The learned potential PET-OMat, first guess at the structure, which DFT may not use (12 atoms): 7 s on 4 vCPUs (AMD EPYC).", "r²SCAN single point, 5 runs (12 atoms): from 6 s (80 k-points, spin-polarised) to 13 s (360 k-points, spin-polarised, light settings) on 4 vCPUs (AMD EPYC), summing to 47 s.", "r²SCAN single point, 23 runs (spin-polarised): from 5 s (12 atoms, 360 k-points, light settings) to 43 s (24 atoms, 360 k-points) on 16 vCPUs, summing to 5.7 min.", "r²SCAN relaxation, 7 runs (spin-polarised): from 24 s (12 atoms, 300 k-points, 7 steps) to 99 s (24 atoms, 360 k-points, 6 steps) on 16 vCPUs (Intel Xeon), summing to 5.6 min.", "r²SCAN single point with band energies (24 atoms, 360 k-points, bands at 298 k-points, spin-polarised): 2.0 min on 16 vCPUs (Intel Xeon).", "Together these used 3.6 vCPU-hours."]}}